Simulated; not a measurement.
{"material": "amorphous Ge₂₈Te₇₂", "family": "selector and phase-change alloys", "design": {"base": "Te", "second": "Ge", "second_percent": 28, "third": null, "third_percent": 0, "fourth": null, "fourth_percent": 0}, "nominal_atomic_percent": {"Ge": 28.0, "Te": 72.0}, "method": "One cell of this glass, which learned potentials quenched from the melt and DFT then relaxed. One cell's values scatter about the glass's. The melts were cooled under a load, which was chosen to bring six trial glasses near their measured densities. So fast a quench leaves more disorder than a real glass has, and the composition may really crystallise or unmix. The cells were relaxed in r²SCAN+rVV10 at one k-point, without spin, first by VASP and then more tightly by our DFT code, which moved this cell's atoms by up to 1.27 Å. The density, the neighbours, the spectrum and HSE06's levels are our DFT code's, of the cells as it left them. The moduli, the formation energy and any dielectric constant are VASP's, of the cells as VASP had left them. A cell counts as relaxed if no force is over 0.15 eV/Å. A learned potential proposes how the ions follow a strain or a field, and directions in which it slides are pinned. That can leave one cell's modulus a fifth too high. The moduli are Voigt's averages, an upper bound. Neighbours are counted within 0.4 Å of the sum of their covalent radii but not across four-membered rings, and their means are over the atoms. The mean bond length averages each kind of bond's median. The formation energy is from the elements' crystals and molecules, whose runs had their own cutoff and k-meshes, with no correction. The electrons' responses are plain r²SCAN's. The spectrum is our DFT code's, of independent electrons on a 2×2×2 mesh, with the empty bands raised by HSE06's shift. Tauc's line is fitted where α is 100,000 to 400,000 per cm. The index is at 1550 nm, from that spectrum alone. The index leaves out the defects' absorption, below the Tauc gap or under 0.25 eV in r²SCAN. A nearly gapless cell's index can be a fifth from the others'. In plain r²SCAN this cell's gap is 0.48 eV at Γ, but 0.30 eV on the spectrum's mesh, so a gap at Γ overstates its band gap.", "check_against_measurements": {"summary": "Against measurements on chalcogenide films and glasses, this method's mean error, and its root-mean-square error in a change, were: density 3% low and 4% (32 cases, and 1 with no value); Young's modulus 14% low and 20% (32 cases); index 7% high and 11% (18 cases); dielectric constant κ 4% high and 24% (8 cases, and 2 with no value); Tauc gap 22% low and 29% (27 cases). Over amorphous materials of all sorts, they were 1% high and 2% for 50 bond lengths, and 1% high and 13% for 53 coordination numbers. Between like materials the Tauc gap did no better than predicting no change. There were too few cases to judge dielectric constant κ. No formation energy or thermal conductivity was compared. The check didn't have our DFT code's relaxation, spectra and levels, so the errors with those are untested.", "properties": {"density": {"bar": "met", "least_change_taken_as_resolved": "10%"}, "Young's modulus": {"bar": "missed, with an error in a change of 20%, against a bar of 13% and 44% for predicting no change", "least_change_taken_as_resolved": "22%"}, "refractive index": {"bar": "missed, with an error in a change of 11%, against a bar of 3.5% and 22% for predicting no change", "least_change_taken_as_resolved": "13%"}, "mean bond length": {"bar": "missed, with an error in a change of 2.7% among films, against a bar of 2% and 22% for predicting no change", "least_change_taken_as_resolved": "4%"}, "mean coordination number": {"bar": "missed, with an error in a change of 13% (15% among films), against a bar of 10% and 69% for predicting no change", "least_change_taken_as_resolved": "17%"}}, "failed": {"Tauc gap, between like materials": "an error in a change of 29%, against a bar of 9% and 24% for predicting no change"}}, "atoms_in_the_cell": {"Ge": 28, "Te": 72}, "density_g_per_cm3": 5.491, "youngs_modulus_gpa": null, "mean_coordination": 2.72, "mean_bond_length_angstrom": 2.723, "formation_energy_ev_per_atom": 0.072, "refractive_index": 4.559, "tauc_gap_ev": 0.609, "bulk_modulus_gpa": null, "shear_modulus_gpa": null, "hse06_gap_between_levels_at_gamma_ev": 0.75, "failures": ["It gave no response to a field. As VASP had left it, its gap in r²SCAN is under 0.25 eV, which is too narrow for a finite field."], "structure_from_the_learned_potential": {"cubic_cell_side_angstrom": 14.92, "positions_angstrom": {"Ge": [[12.0, 14.392, 1.745], [10.281, 5.825, 11.707], [13.56, 9.267, 4.943], [5.048, 12.123, 1.724], [8.169, 12.824, 8.781], [12.614, 13.052, 12.694], [4.62, 5.094, 4.436], [4.906, 8.333, 2.837], [1.539, 3.934, 11.844], [2.36, 12.857, 13.423], [10.095, 6.213, 7.407], [2.068, 7.234, 10.303], [10.018, 1.578, 6.226], [6.456, 11.613, 11.999], [3.859, 13.033, 10.275], [14.145, 1.771, 9.821], [1.029, 13.537, 2.449], [4.115, 0.705, 1.352], [8.601, 13.166, 0.555], [11.585, 13.976, 8.895], [11.26, 3.517, 2.269], [4.318, 5.34, 12.794], [11.404, 11.57, 5.941], [11.805, 9.494, 12.727], [1.142, 11.09, 2.683], [10.151, 7.083, 0.517], [14.19, 5.425, 3.679], [10.187, 3.59, 12.948]], "Te": [[6.197, 10.38, 3.915], [3.558, 5.469, 6.824], [1.334, 14.025, 7.383], [2.397, 1.641, 7.359], [13.793, 9.904, 2.399], [6.215, 5.977, 14.429], [0.76, 14.551, 0.037], [8.47, 2.352, 8.512], [12.104, 8.876, 10.118], [5.358, 2.553, 4.461], [4.855, 4.127, 8.923], [2.207, 14.716, 11.286], [9.438, 7.957, 13.045], [10.418, 11.799, 12.232], [5.667, 1.588, 8.044], [0.979, 4.995, 9.532], [11.4, 5.275, 4.178], [4.814, 13.84, 14.493], [6.501, 1.597, 13.644], [4.674, 8.249, 0.196], [1.0, 8.321, 12.405], [14.068, 11.586, 6.027], [1.982, 2.055, 0.827], [13.709, 13.959, 10.404], [12.685, 6.306, 10.833], [13.594, 3.108, 1.22], [5.916, 2.588, 1.458], [3.947, 10.822, 11.692], [8.093, 3.341, 4.47], [8.218, 14.321, 6.327], [14.643, 2.225, 12.461], [10.751, 11.542, 8.484], [13.968, 14.916, 3.42], [6.226, 14.013, 10.819], [9.167, 0.405, 13.998], [2.597, 5.291, 2.805], [2.647, 10.615, 0.66], [0.7, 10.587, 10.605], [9.494, 12.752, 4.431], [1.88, 5.699, 13.779], [9.391, 4.487, 0.598], [14.687, 7.101, 5.801], [2.279, 10.823, 4.974], [7.806, 4.766, 6.896], [1.856, 2.126, 4.663], [11.722, 2.917, 10.077], [9.487, 14.843, 10.147], [14.466, 11.595, 13.736], [11.685, 3.987, 7.465], [8.623, 6.3, 9.715], [14.486, 3.466, 5.518], [3.913, 2.841, 12.014], [13.184, 4.897, 13.982], [6.64, 8.6, 6.163], [3.515, 13.982, 3.388], [6.674, 6.467, 3.414], [10.353, 1.15, 3.003], [11.01, 9.068, 5.273], [7.774, 10.021, 10.369], [1.693, 9.033, 8.501], [12.172, 0.31, 14.127], [2.546, 7.92, 4.018], [8.866, 8.606, 2.068], [7.33, 11.037, 14.472], [7.587, 3.624, 12.043], [5.638, 9.758, 8.483], [7.177, 13.944, 2.569], [12.447, 0.212, 6.827], [10.847, 12.029, 1.438], [3.655, 12.571, 7.709], [12.758, 7.162, 0.605], [4.632, 6.945, 10.747]]}}, "structure_relaxed_by_dft": {"cubic_cell_side_angstrom": 15.027, "positions_angstrom": {"Ge": [[12.546, 14.568, 1.664], [10.415, 6.055, 11.717], [13.59, 9.371, 4.927], [5.217, 12.408, 1.719], [7.935, 12.689, 8.933], [12.657, 13.237, 12.621], [4.925, 4.96, 4.317], [4.855, 8.425, 2.734], [1.58, 3.821, 11.876], [2.239, 13.078, 13.851], [10.257, 6.304, 7.629], [2.141, 7.215, 10.504], [9.195, 0.865, 5.91], [6.331, 11.519, 12.119], [3.727, 13.006, 10.462], [14.305, 1.681, 9.867], [1.349, 13.964, 2.985], [4.312, 0.944, 1.457], [8.724, 13.358, 0.329], [11.273, 13.945, 8.777], [11.438, 3.62, 2.041], [4.454, 5.267, 12.932], [11.243, 11.521, 5.871], [11.956, 9.806, 13.097], [1.195, 11.458, 2.912], [10.285, 7.303, 0.504], [14.135, 5.175, 4.271], [10.262, 3.763, 12.871]], "Te": [[6.197, 10.462, 3.801], [3.536, 5.099, 6.604], [1.633, 13.826, 7.171], [2.473, 1.338, 7.913], [13.94, 10.277, 2.471], [6.285, 6.245, 14.523], [0.876, 14.853, 0.553], [8.49, 2.173, 8.255], [12.578, 9.266, 10.423], [6.074, 2.593, 4.388], [4.899, 3.983, 8.759], [1.995, 14.719, 11.285], [9.599, 8.16, 13.092], [10.439, 11.96, 12.346], [5.589, 1.377, 8.039], [0.992, 5.045, 9.649], [11.399, 5.45, 3.942], [4.778, 14.162, 14.64], [6.689, 1.718, 13.552], [4.661, 8.435, 0.065], [1.05, 8.052, 12.743], [13.899, 11.558, 6.322], [2.12, 2.338, 1.302], [13.521, 13.991, 10.178], [12.77, 6.445, 10.584], [13.788, 3.394, 0.986], [6.341, 2.594, 1.338], [3.791, 10.841, 12.002], [8.698, 3.842, 4.307], [7.649, 13.695, 6.33], [14.728, 2.129, 12.528], [10.47, 11.462, 8.425], [14.997, 0.592, 4.491], [6.075, 13.96, 11.122], [9.336, 0.497, 13.897], [2.976, 5.063, 2.616], [2.6, 10.948, 0.818], [0.229, 10.355, 10.846], [9.46, 12.765, 4.202], [1.97, 5.613, 13.88], [9.581, 4.685, 0.377], [14.681, 7.232, 5.923], [2.276, 10.547, 5.07], [8.017, 4.925, 6.779], [1.921, 2.473, 5.306], [12.055, 3.172, 10.131], [9.213, 14.884, 10.031], [14.425, 11.682, 13.684], [11.522, 3.797, 7.457], [8.596, 6.236, 9.818], [14.268, 3.564, 6.476], [3.942, 2.738, 12.244], [13.304, 5.154, 13.933], [6.678, 8.551, 5.973], [3.922, 14.305, 3.551], [6.76, 6.642, 3.283], [10.707, 1.267, 2.803], [11.046, 8.996, 5.146], [7.591, 9.809, 10.513], [1.658, 9.066, 8.777], [12.298, 0.39, 14.042], [2.533, 7.949, 3.941], [8.805, 8.773, 1.974], [7.334, 11.166, 14.576], [7.71, 3.763, 11.878], [5.706, 9.349, 8.494], [7.39, 14.118, 2.413], [11.724, 0.129, 6.604], [10.93, 12.363, 1.373], [3.897, 12.477, 7.905], [12.939, 7.398, 0.506], [4.7, 6.859, 10.842]]}}, "structure_as_vasp_had_left_it": {"cubic_cell_side_angstrom": 15.036, "positions_angstrom": {"Ge": [[12.26, 14.608, 1.847], [10.377, 5.957, 11.749], [13.638, 9.375, 4.985], [5.542, 12.035, 1.39], [8.082, 12.941, 8.805], [12.749, 13.187, 12.905], [4.586, 5.079, 4.44], [4.853, 8.39, 2.785], [1.594, 3.897, 11.938], [2.372, 12.964, 13.595], [10.075, 6.147, 7.504], [2.103, 7.242, 10.426], [10.081, 1.62, 6.356], [6.391, 11.6, 12.057], [3.803, 13.145, 10.348], [14.182, 1.753, 9.956], [1.092, 13.74, 2.526], [4.209, 0.676, 1.39], [8.875, 13.345, 0.466], [11.539, 14.021, 9.017], [11.332, 3.612, 2.276], [4.459, 5.35, 12.903], [11.405, 11.557, 6.12], [12.038, 9.672, 12.932], [1.117, 11.27, 2.676], [10.276, 7.275, 0.584], [14.339, 5.532, 3.668], [10.274, 3.714, 13.013]], "Te": [[6.183, 10.412, 3.904], [3.4, 5.291, 6.818], [1.371, 14.08, 7.48], [2.374, 1.623, 7.442], [13.851, 10.081, 2.443], [6.373, 6.238, 14.456], [0.842, 14.756, 0.103], [8.38, 2.295, 8.557], [12.537, 9.098, 10.331], [5.386, 2.549, 4.392], [4.836, 4.133, 8.897], [2.138, 14.845, 11.368], [9.671, 8.124, 13.125], [10.56, 11.894, 12.343], [5.516, 1.503, 8.043], [0.958, 5.018, 9.675], [11.527, 5.376, 4.155], [4.868, 13.965, 14.565], [6.677, 1.593, 13.645], [4.797, 8.461, 0.097], [1.089, 8.237, 12.618], [14.06, 11.713, 6.113], [2.109, 2.101, 0.875], [13.688, 14.052, 10.528], [12.725, 6.375, 10.653], [13.694, 3.224, 1.203], [6.061, 2.532, 1.367], [3.799, 10.903, 11.777], [8.103, 3.306, 4.504], [8.297, 14.394, 6.354], [14.765, 2.22, 12.589], [10.663, 11.568, 8.658], [14.244, 0.24, 3.538], [6.197, 14.031, 10.943], [9.409, 0.558, 14.107], [2.632, 5.315, 2.756], [2.514, 10.712, 0.603], [0.703, 10.602, 10.78], [9.482, 12.627, 4.616], [1.986, 5.738, 13.863], [9.525, 4.643, 0.533], [14.761, 7.188, 5.823], [2.175, 10.872, 4.975], [7.788, 4.695, 6.915], [1.777, 2.043, 4.717], [11.784, 2.975, 10.197], [9.404, 14.904, 10.207], [14.599, 11.644, 13.896], [11.733, 3.94, 7.535], [8.583, 6.252, 9.82], [14.718, 3.654, 5.603], [3.983, 2.82, 12.187], [13.333, 5.028, 14.129], [6.616, 8.617, 6.152], [3.542, 14.189, 3.466], [6.597, 6.5, 3.416], [10.532, 1.205, 3.084], [11.092, 9.083, 5.376], [7.678, 9.885, 10.469], [1.658, 9.061, 8.644], [12.375, 0.409, 14.297], [2.487, 8.004, 3.942], [8.849, 8.777, 2.047], [7.54, 11.163, 14.541], [7.713, 3.686, 12.068], [5.635, 9.635, 8.546], [7.308, 13.873, 2.462], [12.442, 0.167, 6.968], [11.096, 12.251, 1.425], [3.689, 12.655, 7.774], [12.92, 7.314, 0.62], [4.685, 6.91, 10.784]]}}, "notes_on_the_results": {"why_null": "Values of youngs_modulus_gpa, bulk_modulus_gpa and shear_modulus_gpa that aren't known to be sound are left out."}, "run_times": ["melt and quench on a learned NEP in LAMMPS, and an anneal on PET-MAD-S 1.6, 6 runs (100 atoms): 1,049 to 1,084 s each on 4 vCPUs (AMD EPYC).", "r²SCAN+rVV10 relaxation in our DFT code, 6 runs (100 atoms): 67 to 559 s each on 8 vCPUs (AMD EPYC, Intel Xeon).", "r²SCAN optical spectrum and HSE06 levels in our DFT code, 6 runs (100 atoms): 129 to 469 s each on 16 vCPUs (AMD EPYC, Intel Xeon)."]}